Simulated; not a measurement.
{"formula": "C15H13ClN4O", "space_group": "P-1", "property": "refractive index and optical absorption", "method": {"name": "r²SCAN+rVV10 by independent particles, moved to HSE06's gap, without excitons, local fields, phonons or spin–orbit coupling", "program": "dft", "known_error": "In our tests on three crystals of molecules or rare-gas atoms the refractive index was 6 to 9% too high, partly because their relaxed cells are denser than the measured ones."}, "notes": ["Local fields, which are strong in a molecule or a molecular ion, would lower the index most along its bonds, and can halve the birefringence, though they hardly changed a carbonate's.", "The onsets rest on HSE06's gap, which is too narrow in such crystals, and leave out excitons, which lower a real edge and so take back much of that error, or reverse it. In our two tests, that gap lay 0.3 and 0.4 eV above the measured edge of absorption.", "Coordinates of k are in the reciprocal axes of the conventional cell.", "The remaining notes are on the crystal's structure and ground state.", "In a crystal of molecules, the gap in r²SCAN+rVV10 was typically 35 to 45% narrower than by G₀W₀ in our tests."], "values": {"refractive_index_at_long_wavelengths": 1.79, "electronic_permittivity": 3.19, "refractive_index_at_589_nm": 1.84, "refractive_index_at_589_nm_by_polarisation": {"at 44° from a": 1.52, "at 34° from b": 1.9, "at 33° from c": 2.05}, "birefringence_at_long_wavelengths": 0.466, "birefringence_at_589_nm": 0.533, "abbe_number": 21, "onset_of_direct_absorption_at_1_per_μm_eV": 4.28, "onset_above_band_gap_eV": 0.04, "onset_of_direct_absorption_at_10_per_μm_eV": 4.28, "direct_absorption_at_589_nm_per_μm": 0, "efficiency_of_an_ideal_solar_cell_0.5_μm_thick_by_direct_absorption_percent": 0.0}, "structure": {"cell": {"a": 7.029, "b": 7.342, "c": 14.095, "alpha": 88.55, "beta": 78.74, "gamma": 71.33}, "sites": [["C", "2i", 0.0011, 0.1709, 0.127], ["C", "2i", 0.0286, 0.0522, 0.205], ["C", "2i", 0.0703, 0.329, 0.1192], ["C", "2i", 0.1301, 0.0927, 0.2728], ["C", "2i", 0.1675, 0.3707, 0.189], ["C", "2i", 0.2009, 0.2492, 0.2658], ["C", "2i", 0.2313, 0.518, 0.5178], ["C", "2i", 0.2323, 0.547, 0.1835], ["C", "2i", 0.2322, 0.3327, 0.5422], ["C", "2i", 0.2825, 0.6291, 0.5805], ["C", "2i", 0.2839, 0.2596, 0.6284], ["C", "2i", 0.3338, 0.5576, 0.6676], ["C", "2i", 0.3341, 0.372, 0.6925], ["C", "2i", 0.3825, 0.2872, 0.783], ["C", "2i", 0.5007, 0.2211, 0.9209], ["H", "2i", 0.0342, 0.065, 0.7861], ["H", "2i", 0.0462, 0.4237, 0.0593], ["H", "2i", 0.0788, 0.8583, 0.9264], ["H", "2i", 0.1614, 0.6436, 0.1304], ["H", "2i", 0.1928, 0.5741, 0.4497], ["H", "2i", 0.1829, 0.6243, 0.2539], ["H", "2i", 0.1933, 0.2441, 0.4936], ["H", "2i", 0.2838, 0.7728, 0.5615], ["H", "2i", 0.2777, 0.279, 0.3203], ["H", "2i", 0.2877, 0.1146, 0.647], ["H", "2i", 0.3716, 0.6451, 0.7167], ["H", "2i", 0.4107, -0.0302, 0.9348], ["H", "2i", 0.5104, 0.4158, 0.0939], ["O", "2i", 0.4184, 0.7706, 0.009], ["N", "2i", 0.3457, 0.1293, 0.8134], ["N", "2i", 0.4167, 0.0913, 0.8977], ["N", "2i", 0.4577, 0.4897, 0.1593], ["N", "2i", 0.4752, 0.3504, 0.8474], ["Cl", "2i", 0.1598, 0.9484, 0.3724]], "relaxed_in": "r²SCAN+rVV10", "starting_structure": "a measured one from the Crystallography Open Database"}, "ground_state": {"method": "r²SCAN+rVV10", "program": "dft", "energy_above_hull_meV_per_atom": 275, "magnetic_order": "none"}, "notes_on_the_results": {"notes": ["Every transition is moved up by 0.80 eV, which makes the least direct gap 4.28 eV, as in HSE06. The band gap in HSE06 is 4.24 eV, and without phonons nothing is absorbed between the two.", "The transition across r²SCAN+rVV10's least direct gap, at a point near k = (0.33, 0.04, −0.25), is allowed: its Kane energy 2|p|²/m is 1.07 eV, as a mean over polarisations.", "Some polarisation reaches 1 per μm at 4.28 eV, and at 4.83 eV all of them do, a spread of 0.55 eV. The first polarisation lies at 33° from c and the last at 22° from a, 84° apart.", "Up to 11 eV, the mean ε₂, smoothed by 0.1 eV, has peaks of 2.6 at 4.4 eV, 5.0 at 6.0 eV, 1.3 at 7.8 eV and 1.7 at 9.9 eV.", "The remaining notes are on the crystal's structure and ground state.", "Its volume ends 6% smaller than in the measured structure from which it began. The calculation leaves out thermal and zero-point expansion."]}, "run_times": {"this_property": ["HSE06 single point with band energies (68 atoms, 12 k-points, bands at 7 k-points): 34 s on 32 vCPUs (Intel Xeon).", "r²SCAN+rVV10 single point with independent-particle optics (68 atoms, 24 k-points, 270 bands, k·p interpolation between the k-points): 66 s on 16 vCPUs (Intel Xeon).", "r²SCAN+rVV10 single point with independent-particle optics (68 atoms, 24 k-points, 1 k-point for the optics, 95 empty bands): 58 s on 16 vCPUs (Intel Xeon).", "Together these used 51 vCPU-minutes."]}}